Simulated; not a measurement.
{"formula": "LiV2(PO4)(P2O7)", "space_group": "C2", "property": "magnetic ground state among collinear orders", "method": {"name": "r²SCAN+U (U = 1 eV on V)", "program": "dft", "known_error": "On oxides and halides with a U in our tests, it told rightly whether a magnet has a net moment or is an antiferromagnet in 158 of 184, missed measured ordered moments by 0.3 μB on average, and gave an order to 10 of 11 that really have none. Its competing phases and elements may have used any of our builds. Put on one zero, their energies agreed within 0.13 meV per atom in nine of ten, but about one magnetic run in fifty ended in another state."}, "notes": ["The moments are spins alone, and a site's is that within a sphere whose radius is about 0.4 of its atom's shortest bond.", "A label such as V1 counts that element's sites, in the structure's order.", "In our tests on oxides, the gap in r²SCAN with a U missed measured ones by 0.5 eV on average, and was about as often too wide as too narrow."], "caution": "Some of these results are doubtful; see the notes after them.", "values": {"magnetic_order": "ferromagnetic", "kind_of_order_is_decided_in_this_method": false, "net_moment_μB_per_formula_unit": 4.0, "magnetisation_T": 0.24, "site_moments_μB": {"V1": 1.5, "V2": 1.51}, "list_of_orders": [{"order": "spins opposed in none of the V1–V2 pairs at 3.27 Å, all of the V1–V1 pairs at 4.65 Å and none of the V1–V2 pairs at 4.85 Å", "energy_meV_per_magnetic_atom": -0.3}, {"order": "parallel spins", "energy_meV_per_magnetic_atom": 0}, {"order": "spins opposed in none of the V1–V2 pairs at 3.27 Å, all of the V1–V1 pairs at 4.65 Å and all of the V1–V2 pairs at 4.85 Å", "energy_meV_per_magnetic_atom": 0.1}, {"order": "spins opposed in all of the V1–V2 pairs at 3.27 Å", "energy_meV_per_magnetic_atom": 0.9}]}, "structure": {"cell": {"a": 11.456, "b": 8.597, "c": 8.774, "beta": 114.49}, "sites": [["Li", "4c", 0.2451, 0.0075, 0.3337], ["V", "4c", 0.1239, 0.472, 0.2873], ["V", "4c", 0.1227, 0.996, 0.7947], ["P", "2a", 0, 0.1915, 0], ["P", "2b", 0, 0.2762, 0.5], ["P", "4c", 0.1117, 0.6726, 0.9628], ["P", "4c", 0.1164, 0.7958, 0.4695], ["O", "2a", 0, 0.7513, 0], ["O", "2b", 0, 0.7242, 0.5], ["O", "4c", 0.0524, 0.5657, 0.8132], ["O", "4c", 0.0685, 0.9012, 0.3175], ["O", "4c", 0.066, 0.1764, 0.6553], ["O", "4c", 0.0712, 0.2878, 0.1577], ["O", "4c", 0.1015, 0.0877, 0.9793], ["O", "4c", 0.1041, 0.382, 0.4837], ["O", "4c", 0.1863, 0.8049, 0.9348], ["O", "4c", 0.192, 0.655, 0.459], ["O", "4c", 0.1887, 0.5798, 0.1249], ["O", "4c", 0.1893, 0.8921, 0.629]], "relaxed_in": "r²SCAN+U (U = 1 eV on V)", "starting_structure": "a calculated one from the Materials Project"}, "ground_state": {"method": "r²SCAN+U", "program": "dft", "energy_above_hull_meV_per_atom": 41}, "notes_on_the_results": {"notes": ["By their coarse meshes of k-points, the list's energies can be several meV off.", "The crystal's relaxation moved far from the starting structure.", "The magnetic order is undecided, since the lowest states are too close to rank with confidence. One of them has opposed spins and no net moment, and the values are for another.", "No state is clearly lower than this one, of those found from 20 collinear starts. The list's distances and energies, per V, are from rougher runs with fewer k-points, on the structure relaxed from parallel spins. With the full k-points, and relaxed only where that promised a gain, the best other state lies 0.3 meV per V lower. That is so slight that parallel spins are shown by convention. The best other state turns over less often than the simplest orders do, as with two layers up and two down, or unevenly, as with one spin in four. Against parallel spins, the lowest of the simplest lies at +0.5 meV per V with the full k-points. The gap depends on the order: in r²SCAN+U and on the same k-points, another state, with opposed spins and no net moment, has a gap that is 0.17 eV wider. In the rougher runs, an opposed order at +2.1 meV per V has a gap in r²SCAN+U that is 0.23 eV wider than parallel spins'. The list leaves out further states, from +0.7 up.", "The electrons with a U may settle in several states, and this is the lowest that a search found in this cell."]}}